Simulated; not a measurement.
{"formula": "Sr3Ce2PuN6", "space_group": "C2/m", "property": "orbital make-up of the electronic states", "method": {"name": "r²SCAN, with Löwdin's projections of the states", "program": "our DFT code", "known_error": "In our tests on 61 crystals, our DFT code and VASP agreed within 0.05 eV on a centre and 1 point on a share nine times in ten, but another choice of orbitals often changes a share by 10 to 60% of itself, and typically moves a centre by 0.1 eV, or by 0.3 for an early metal's d and 0.7 for a metal's p."}, "notes": ["Our DFT code projects the states on free atoms' orbitals, made orthogonal by Löwdin's method, and our own script averages over energy, so counts and shares are approximate.", "A shell's centre is the mean energy of the middle 80% of its filled states, over all its element's atoms, and its marks are the means around their 10% and 90% points. Its count includes its share of the bonds, so a formally empty shell has one too.", "What a shell has below the lowest energy that is counted, as in the 2s bands of N, O and F, is left out, so its count can be short.", "Energies are from the valence-band top, and states are counted down to −12 eV. A shell may have gaps between its marks, so its centre is a mean and needn't be a level. Weight in a distant band can pull a mark far out, and the centre too.", "In reality the 5f states of Pu are much changed by spin–orbit coupling and by correlation, which are left out, so their figures are only a rough guide.", "The shares of the highest filled and the lowest empty state are means over any states that are degenerate with them. Those within 0.3 eV can differ, since a flatter band nearby can outweigh that state.", "The rest of the states lies in shells that aren't named, such as most elements' outer s, or in no orbital, as between the atoms. Most metals' empty p shells aren't projected on, so their neighbours' counts and shares take in part of that weight.", "The empty d shell of Sr is projected on for the shares, and not for the counts.", "The d shells of Sr, Ce and Pu are wide enough to take in part of the neighbours' states, so their weight in the filled states can be too high.", "These states are calculated without spin–orbit coupling, which would split Ce 4f.", "The remaining notes are on the crystal's structure and ground state.", "A partly filled 5f shell has several states in r²SCAN, and a calculation can end in one that is up to 0.1 eV per atom above the lowest, with another gap and another ranking of the magnetic orders.", "r²SCAN puts the filled 5f levels of plutonium too high and the empty ones too low, so the real gap may be much wider than r²SCAN's.", "r²SCAN can choose the wrong magnetic order, or give one to a crystal that really has none."], "caution": "The crystal's structure or ground state is in some doubt; see the notes after the results.", "structure": {"cell": {"a": 6.26, "b": 10.864, "c": 6.328, "beta": 109.08}, "sites": [["Sr", "2a", 0, 0, 0], ["Sr", "4g", 0, 0.3333, 0], ["Ce", "4h", 0, 0.1679, 0.5], ["Pu", "2d", 0, 0.5, 0.5], ["N", "4i", 0.2446, 0, 0.7035], ["N", "8j", 0.2346, 0.3348, 0.7075]], "relaxed_in": "r²SCAN", "starting_structure": "a calculated one from the Alexandria database"}, "values": {"filled_shells": {"Ce 5d": {"electrons_per_atom": 1.7, "centre_eV": -2.35, "lower_mark_eV": -3.5, "upper_mark_eV": -1.2}, "Ce 4f": {"electrons_per_atom": 0.9, "centre_eV": -1.33, "lower_mark_eV": -2.5, "upper_mark_eV": -0.4}, "Pu 6d": {"electrons_per_atom": 1.7, "centre_eV": -2.4, "lower_mark_eV": -4.1, "upper_mark_eV": -1.4}, "Pu 5f": {"electrons_per_atom": 4.9, "centre_eV": -1.14, "lower_mark_eV": -2.3, "upper_mark_eV": -0.3}, "N 2p": {"electrons_per_atom": 4.2, "centre_eV": -1.91, "lower_mark_eV": -3.0, "upper_mark_eV": -1.0}}, "shares_within_0.3_eV_of_the_valence_band_top_percent": {"Pu 5f": 57, "N 2p": 24, "Ce 4f": 10, "Sr 4d": 3, "Ce 5d": 3, "the rest": 3}, "shares_within_0.3_eV_of_the_conduction_band_bottom_percent": {"Ce 4f": 62, "Pu 5f": 22, "Sr 4d": 8, "Ce 5d": 3, "N 2p": 2, "Pu 6d": 1, "the rest": 1}, "shares_of_the_highest_filled_state_percent": {"N 2p": 39, "Pu 5f": 34, "Ce 4f": 23, "Ce 5d": 1, "the rest": 3}, "shares_of_the_lowest_empty_state_percent": {"Sr 4d": 34, "Pu 5f": 30, "Ce 5d": 17, "Ce 4f": 8, "Pu 6d": 7, "N 2p": 2, "the rest": 2}, "other_spins_edge_below_the_valence_band_top_eV": 0.69, "other_spins_edge_above_the_conduction_band_bottom_eV": 0.13, "top_and_bottom_have_opposite_spins": false}, "ground_state": {"method": "r²SCAN", "program": "our DFT code", "energy_above_hull_meV_per_atom": 7, "magnetic_order": "ferromagnetic", "kind_of_order_is_decided_in_this_method": false}, "notes_on_the_results": {"notes": ["The remaining notes are on the crystal's structure and ground state.", "The ground state's moments on plutonium are the spins alone, without the orbital moments that spin–orbit coupling brings. The real moments on plutonium, and their order, may be quite different, or they may vanish.", "The magnetic order is undecided, since the lowest states are too close to rank with confidence.", "The gap depends on the order: in r²SCAN and on the same k-points, another state, with opposed spins and no net moment, has a gap that is 0.10 eV wider."]}, "run_times": {"this_property": ["Our DFT code, r²SCAN single point with density of states, 2 runs (12 atoms, 180 k-points, 1,210-point k-mesh for the density of states, spin-polarised): 95 s to 2.0 min each on 16 vCPUs (Intel Xeon).", "Of these, the runs added for the analysis of the shells (methods run: r²SCAN) used 25 vCPU-minutes.", "Of these, the runs added for the analysis of the band edges (methods run: r²SCAN) used 32 vCPU-minutes.", "A calculation may also rest on runs that weren't added for it."]}}